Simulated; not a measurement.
{"formula": "Bi2MnTe4", "space_group": "C2/m", "property": "band gap", "method": {"name": "HSE06, without phonons or spin–orbit coupling", "program": "dft", "known_error": "In our tests on 44 magnetic insulators of 3d metals, HSE06 missed the measured gap, mostly an edge of absorption, by 0.7 eV on average, and was usually too wide."}, "notes": ["Whether the gap is direct is judged in the zone of the magnetic cell, which is twice as large as the crystal's primitive cell and folds its bands.", "Spin–orbit coupling, which is left out, may narrow or close this gap.", "In our tests on 266 insulators with bismuth, it took 0.45 eV off the gap in the median, and up to 1.7.", "HSE06 with spin–orbit coupling isn't set up here for magnets.", "The remaining notes are on the crystal's structure and ground state.", "A non-collinear magnetic order, of which none was calculated, may be lower.", "The ground state's band edges weren't searched for again with spin–orbit coupling, so its gap with that may be too wide. The ground state's two gaps alone don't show whether spin–orbit coupling has inverted the bands.", "r²SCAN+rVV10 can choose the wrong magnetic order, or give one to a crystal that really has none."], "caution": "The crystal's structure or ground state is in some doubt; see the notes after the results.", "structure": {"cell": {"a": 14.202, "b": 4.324, "c": 16.332, "beta": 115.98}, "sites": [["Bi", "4i", 0.2228, 0, 0.3756], ["Bi", "4i", 0.3531, 0, 0.1377], ["Mn", "2a", 0, 0, 0], ["Mn", "2c", 0, 0, 0.5], ["Te", "4i", 0.0179, 0, 0.1772], ["Te", "4i", 0.168, 0, 0.6809], ["Te", "4i", 0.3411, 0, 0.9528], ["Te", "4i", 0.4051, 0, 0.5617]], "relaxed_in": "r²SCAN+rVV10", "starting_structure": "a guess, made by putting other elements into another crystal's structure, and relaxing or resizing it with learned potentials"}, "values": {"band_gap_eV": 1.36, "gap_type": "indirect, but nearly direct", "least_direct_gap_eV": 1.38, "band_gap_with_spin_orbit_eV": null}, "measured": ["Measured on Mn(BiTe2)2 (R-3m): band gap 0.17 eV (single crystal, 30 K, infrared interband onset)."], "ground_state": {"method": "r²SCAN+rVV10", "program": "dft", "energy_above_hull_meV_per_atom": 25, "band_gap_eV": 1.0, "band_gap_with_spin_orbit_eV": 0.51, "magnetic_order": "antiferromagnetic"}, "notes_on_the_results": {"notes": ["The remaining notes are on the crystal's structure and ground state.", "Another structure of this formula, a measured one (COD 7210230) in space group R-3m, lies 13 meV per atom below the crystal."]}, "run_times": {"this_property": ["HSE06 single point with band energies (28 atoms, 8 k-points, bands at 9 k-points, spin-polarised): 2.4 min on 32 vCPUs (Intel Xeon).", "PBEsol+U single point (28 atoms, 4 k-points, spin-polarised): 19 s on 4 vCPUs (Intel Xeon).", "HSE06 single point (28 atoms, 8 k-points, spin-polarised): 33 s on 32 vCPUs (Intel Xeon).", "Together these used 95 vCPU-minutes."]}}